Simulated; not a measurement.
{"formula": "ZnSiO3", "space_group": "Pbca", "property": "spin–orbit splittings at the band edges", "method": {"name": "r²SCAN with spin–orbit coupling", "program": "dft", "known_error": "In our tests on 11 semiconductors with no atom heavier than tellurium, r²SCAN's split-off energies were typically 5% under the measured ones (in Carrier and Wei, arXiv:cond-mat/0403409), while its gaps are usually too narrow, and its spin splittings have had only one test against measurement (Sakano et al., arXiv:1205.3005)."}, "notes": ["The bands, and so the gap, were made self-consistent with spin–orbit coupling, with no atom moved.", "The crystal has an inversion, which with time reversal keeps every level twofold, so no band's spins are split.", "The remaining notes are on the crystal's structure and ground state.", "The measured crystal that matches it was made under high pressure, and may be only metastable at normal pressure.", "The gap in r²SCAN is typically 20 to 30% too narrow, by our tests."], "structure": {"cell": {"a": 5.295, "b": 18.203, "c": 9.198}, "sites": [["Zn", "8c", 0.0857, 0.1262, 0.1415], ["Zn", "8c", 0.0889, 0.1237, 0.4852], ["Si", "8c", 0.0951, 0.7251, 0.6643], ["Si", "8c", 0.2186, 0.0272, 0.8339], ["O", "8c", 0.0663, 0.552, 0.715], ["O", "8c", 0.0974, 0.6852, 0.1662], ["O", "8c", 0.1234, 0.6882, 0.5057], ["O", "8c", 0.161, 0.1966, 0.757], ["O", "8c", 0.2114, 0.5675, 0.985], ["O", "8c", 0.2211, 0.5623, 0.3392]], "relaxed_in": "r²SCAN", "starting_structure": "a measured one from the Crystallography Open Database"}, "values": {"r²SCAN_gap_without_the_coupling_eV": 4.2, "r²SCAN_gap_with_the_coupling_eV": 4.2, "valence_top_at": "Γ", "conduction_bottom_at": "Γ", "valence_spin_splitting_meV": 0, "valence_spin_splitting_coefficient_α_eV_Å": 0, "conduction_spin_splitting_meV": 0, "conduction_spin_splitting_coefficient_α_eV_Å": 0}, "ground_state": {"method": "r²SCAN", "program": "dft", "energy_above_hull_meV_per_atom": 29, "magnetic_order": "none"}, "notes_on_the_results": {"notes": ["Without the coupling, neither edge is a threefold level that lies clear of the other bands, so no split-off energy is given."]}, "run_times": {"this_property": ["r²SCAN+SOC single point with band energies (80 atoms, 12 k-points, with a search for the band edges over many further k-points): 1.8 min on 16 vCPUs (AMD EPYC)."]}}